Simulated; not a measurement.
{"formula": "Na2CS3", "space_group": "C2/c", "property": "Seebeck coefficient against doping and temperature", "of": {"carriers": "holes"}, "method": {"name": "Boltzmann equation at a constant relaxation time, on r²SCAN's bands with spin–orbit coupling", "program": "The DFT code and BoltzTraP2 26.3.1", "known_error": "In our only tests with gaps over 1 eV in r²SCAN, on three oxides and TiCoSb, whose gaps reach 2.2 eV, it fell short of all 14 measured coefficients, typically by a third."}, "notes": ["BoltzTraP2 interpolated the bands from 216 k-points that symmetry leaves distinct, and misses further points near the edges by about 1 meV.", "Each mass is that of one parabolic band with as many holes and the same conductivity or Seebeck coefficient.", "While one sign of carrier conducts, the coefficient depends on how the relaxation time changes with energy, and not on its length. The second set of values has scattering in proportion to the density of states, which in doped crystals missed measurements by more, nearly always falling short, and sometimes had the wrong sign.", "The highest power factor is sought among the dopings of 10¹⁷ to 10²¹ per cm³ that give the coefficient the carriers' own sign, and leave the Fermi level within 0.5 eV of the gap.", "Doping only moves the Fermi level in the static crystal's bands, which is crude at 10²¹ per cm³. Phonon drag and polarons are left out, and whether the crystal can be so doped or so heated isn't calculated.", "The remaining notes are on the crystal's structure and ground state.", "The gap in r²SCAN is typically 20 to 30% too narrow, by our tests."], "caution": "Some of these results are doubtful; see the notes after them.", "values": {"net_doping_per_cm3": [1e+18, 1e+19, 1e+20, 1e+21], "seebeck_coefficient_microvolt_per_K": {"300 K": [659, 461, 263, 74], "600 K": [715, 517, 319, 123], "900 K": [744, 552, 354, 158]}, "seebeck_coefficient_with_scattering_by_density_of_states_microvolt_per_K": {"300 K": [649, 450, 253, 61], "600 K": [700, 501, 302, 103], "900 K": [714, 530, 332, 133]}, "seebeck_coefficient_by_axis_microvolt_per_K": {"best conducting": {"300 K": [660, 462, 264, 79], "600 K": [722, 524, 326, 133], "900 K": [754, 560, 362, 167]}, "second": {"300 K": [658, 460, 261, 65], "600 K": [705, 506, 308, 106], "900 K": [730, 538, 339, 142]}, "third": {"300 K": [669, 471, 273, 93], "600 K": [747, 548, 351, 165], "900 K": [461, 599, 405, 215]}}, "conductivity_over_relaxation_time_1e18_per_ohm_m_s": {"300 K": [0.018, 0.18, 1.8, 16], "600 K": [0.016, 0.16, 1.6, 14], "900 K": [0.014, 0.14, 1.4, 12]}, "conductivity_over_relaxation_time_by_axis_1e18_per_ohm_m_s": {"best conducting": {"300 K": [0.031, 0.31, 3.1, 28], "600 K": [0.028, 0.28, 2.8, 26], "900 K": [0.026, 0.25, 2.5, 24]}, "second": {"300 K": [0.022, 0.22, 2.2, 19], "600 K": [0.019, 0.19, 1.8, 16], "900 K": [0.015, 0.15, 1.5, 13]}, "third": {"300 K": [0.00011, 0.0011, 0.011, 0.11], "600 K": [0.00011, 0.0011, 0.011, 0.12], "900 K": [0.00015, 0.0012, 0.012, 0.12]}}, "undoped_seebeck_coefficient_microvolt_per_K": {"900 K": -203}, "undoped_seebeck_coefficient_with_scattering_by_density_of_states_microvolt_per_K": {"900 K": -516}, "undoped_seebeck_coefficient_by_axis_microvolt_per_K": {"best conducting": {"900 K": -49}, "second": {"900 K": -237}, "third": {"900 K": -854}}, "undoped_conductivity_over_relaxation_time_1e18_per_ohm_m_s": {"900 K": 0.0016}, "undoped_conductivity_over_relaxation_time_by_axis_1e18_per_ohm_m_s": {"best conducting": {"900 K": 0.0025}, "second": {"900 K": 0.0018}, "third": {"900 K": 0.0005}}, "undoped_carriers_of_each_sign_per_cm3": {"900 K": 4.5e+16}, "fermi_level_below_the_valence_band_top_eV": {"300 K": [-0.15, -0.09, -0.02, 0.08], "600 K": [-0.33, -0.21, -0.09, 0.06], "900 K": [-0.54, -0.36, -0.18, 0.03]}, "conductivity_mass_in_electron_masses": {"300 K": [1.6, 1.6, 1.6, 1.8], "600 K": [1.8, 1.8, 1.8, 2.0], "900 K": [2.1, 2.1, 2.1, 2.3]}, "seebeck_mass_in_electron_masses": {"300 K": [3.6, 3.6, 3.5, 2.5], "600 K": [2.8, 2.8, 2.7, 2.3], "900 K": [2.4, 2.4, 2.4, 2.2]}, "highest_power_factor_over_relaxation_time_1e10_W_per_m_K2_s": {"300 K": 15, "600 K": 24, "900 K": 31}, "doping_at_that_power_factor_per_cm3": {"300 K": 3e+20, "600 K": 5e+20, "900 K": 7e+20}, "seebeck_coefficient_at_that_power_factor_microvolt_per_K": {"300 K": 174, "600 K": 180, "900 K": 183}, "gap_of_these_bands_eV": 1.47}, "structure": {"cell": {"a": 10.006, "b": 6.329, "c": 8.511, "beta": 107.14}, "sites": [["Na", "8f", 0.1293, 0.2013, 0.108], ["C", "4e", 0, 0.5886, 0.25], ["S", "4e", 0, 0.8607, 0.25], ["S", "8f", 0.132, 0.4512, 0.3873]], "relaxed_in": "r²SCAN", "starting_structure": "a calculated one from the Materials Project"}, "ground_state": {"method": "r²SCAN", "program": "dft", "energy_above_hull_meV_per_atom": 98, "magnetic_order": "none"}, "notes_on_the_results": {"notes": ["The bands have a gap of 1.47 eV, against a gap of 1.47 eV without spin–orbit coupling.", "Within 0.3 eV of their top, the valence bands have maxima at the zone-boundary point k = (0.5, 0.5, −0.5) (one valley) and at the zone-boundary point k = (0.5, 0.5, 0) (one valley, 0.23 eV lower). Here k is in the reciprocal axes of the conventional cell. Valleys with a barrier of under 15 meV between them count as one.", "At 900 K and light doping, the undoped crystal's own electrons and holes shrink the second set's values, which then hang on the gap.", "The undoped values hang on the gap, and the coefficient above all on the assumption that electrons and holes have the same relaxation time. At 900 K they hold only for a perfect crystal, since a real one's defects can outnumber so few carriers. At 300 and 600 K the gap is too wide for the sums to give them.", "The values without an axis are for grains of all orientations side by side. In so low a symmetry the axes are the conductivity's principal ones, which are found anew at each doping and temperature. It can conduct under 5% as well along the third as it does at best, so the coefficient there is of little use, and a few carriers of the other sign can set it."]}, "run_times": {"this_property": ["r²SCAN+SOC single point with band energies, 3 runs (12 atoms, 42 k-points): from 8 s (bands at 5 k-points) to 89 s (bands at 196 k-points) on 16 vCPUs (Intel Xeon), summing to 1.9 min.", "BoltzTraP2, band interpolation and Boltzmann transport (12 atoms, 7 bands, 216 irreducible k-points): 5 s on 4 vCPUs (AMD EPYC).", "BoltzTraP2, band interpolation and search for valleys (12 atoms, 7 bands, 216 irreducible k-points): 4 s on 4 vCPUs (AMD EPYC).", "Together these used 32 vCPU-minutes."]}}